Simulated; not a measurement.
{"formula": "TiPd2Au", "space_group": "P4/mmm", "property": "orbital make-up of the electronic states", "method": {"name": "r²SCAN, with Löwdin's projections of the states", "program": "our DFT code", "known_error": "In our tests on 61 crystals, our DFT code and VASP agreed within 0.05 eV on a centre and 1 point on a share nine times in ten, but another choice of orbitals often changes a share by 10 to 60% of itself, and typically moves a centre by 0.1 eV, or by 0.3 for an early metal's d and 0.7 for a metal's p."}, "notes": ["Our DFT code projects the states on free atoms' orbitals, made orthogonal by Löwdin's method, and our own script averages over energy, so counts and shares are approximate.", "A shell's centre is the mean energy of the middle 80% of its filled states, over all its element's atoms, and its marks are the means around their 10% and 90% points. Its count includes its share of the bonds, so a formally empty shell has one too.", "Energies are from the Fermi level, and states are counted down to −12 eV, or −17 for Ti 3d. A shell may have gaps between its marks, so its centre is a mean and needn't be a level. Weight in a distant band can pull a mark far out, and the centre too.", "Densities of states are of both spins, and are converged to about 5%, except beside narrow peaks and in dips. Those at the Fermi level are averaged over about 0.1 eV, so beside a steep edge they take in its tail.", "The rest of the states lies in shells that aren't named, such as most elements' outer s, or in no orbital, as between the atoms. Most metals' empty p shells aren't projected on, so their neighbours' counts and shares take in part of that weight.", "These states are calculated without spin–orbit coupling, which would split Au 5d."], "values": {"filled_shells": {"Ti 3d": {"electrons_per_atom": 2.7, "centre_eV": -2.58, "lower_mark_eV": -5.3, "upper_mark_eV": -0.4}, "Pd 4d": {"electrons_per_atom": 9.3, "centre_eV": -3.47, "lower_mark_eV": -5.5, "upper_mark_eV": -1.9}, "Au 5d": {"electrons_per_atom": 9.7, "centre_eV": -4.7, "lower_mark_eV": -6.1, "upper_mark_eV": -2.3}}, "states_at_the_fermi_level_per_eV_per_atom": 0.52, "mean_states_per_eV_per_atom_in_ranges_from_the_fermi_level": {"−1.5 to 0 eV": 0.5, "−0.3 to 0 eV": 0.4, "0 to 0.3 eV": 0.75, "0 to 1.5 eV": 1.13}, "shares_at_the_fermi_level_percent": {"Ti 3d": 56, "Pd 4d": 15, "Au 5d": 2, "the rest": 26}, "states_at_the_fermi_level_per_eV_per_atom_of_its_element": {"Ti 3d": 1.18, "Pd 4d": 0.16, "Au 5d": 0.05}}, "structure": {"cell": {"a": 3.333, "c": 5.684}, "sites": [["Ti", "1a", 0, 0, 0], ["Pd", "2h", 0.5, 0.5, 0.2384], ["Au", "1b", 0, 0, 0.5]], "relaxed_in": "r²SCAN", "starting_structure": "a calculated one from the Alexandria database"}, "ground_state": {"method": "r²SCAN", "program": "our DFT code", "energy_above_hull_meV_per_atom": 59, "magnetic_order": "none"}, "notes_on_the_results": {"notes": ["Within 1.5 eV of the Fermi level the density of states, per eV and atom and averaged over about 0.1 eV, is highest (1.72) at +0.75 eV. It stays above half of that from +0.23 to +1.13 eV. Within 1.5 eV of the Fermi level it is lowest (0.25) at −0.50 eV."]}, "run_times": {"this_property": ["Our DFT code, r²SCAN single point with density of states (4 atoms, 726 k-points, 4,800-point k-mesh for the density of states): 43 s on 4 vCPUs (Intel Xeon)."]}}